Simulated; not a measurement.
{"formula": "Mg3MnNi2", "space_group": "Fd-3m", "property": "surface energy and work function", "of": {"face": "(1 1 0)", "terminations": ["2 Mg, with Mn at 0.41 Å and Ni at 1.14 Å beneath it as cut", "2 Mg, with Ni at 1.14 Å beneath it as cut"]}, "method": {"name": "r²SCAN on a slab", "program": "dft", "known_error": "In our r²SCAN tests on four faces of Fe and Ni, work functions were 0.25 to 1.0 eV too low, and Fe's mean surface energy matched measurement; other magnets' are untested."}, "notes": ["The slab was started in the crystal's magnetic order, and no other was tried at the face.", "The surface stress is rough: in our test on one face of a metal, it went from 0.8 to 1.9 N/m with the mesh and the thickness.", "The moments are sizes, for each element's outermost atoms, however deep those lie. Each is within a sphere whose radius is about 0.4 of its atom's shortest bond, so a change in that bond at the face changes the value by that alone.", "The cut isn't flat, but goes round some atoms.", "The cut breaks 38.8 Mg–Mg (2.98 to 3.23 Å), 12.9 Mg–Ni (2.78 Å), 6.5 Mg–Mn (2.85 Å) and 6.5 Mn–Ni (2.46 Å) bonds per nm², for the two new faces together.", "The slab's two sides differ, so its energy and stress are their means, and any pair of numbers is in the order of the terminations.", "The slab is bare and stoichiometric. A learned potential (PET-OMat) chose its cut and starting positions, from which r²SCAN relaxed it, with its middle held. A reconstruction may have been missed, and no other thickness was tried.", "The remaining notes are on the crystal's structure and ground state.", "r²SCAN can give a metal moments that are too large, or that the real one lacks, and can choose the wrong order."], "caution": "The crystal's structure or ground state is in some doubt; see the notes after the results.", "structure": {"origin_choice": 2, "cell": {"a": 11.458}, "sites": [["Mg", "48f", 0.4255, 0.125, 0.125], ["Mn", "16c", 0, 0, 0], ["Ni", "32e", 0.2048, 0.2048, 0.2048]], "relaxed_in": "r²SCAN", "starting_structure": "a calculated one from the Materials Project", "slab": {"atoms": 72, "thickness_A": 12.2, "surface_cell": {"a": 8.1, "b": 11.46, "gamma": 90.0}}}, "values": {"mean_surface_energy_J_per_m2": 1.41, "work_function_eV": [3.43, 3.22], "mean_tensile_surface_stress_averaged_over_directions_N_per_m": 0.9, "outer_atoms_move_out_from_slab_middle_A": [{"Mg": -0.13}, {"Mg": -0.18}], "moment_within_spheres_of_topmost_atoms_μB": [{"Mn": 4.01, "Ni": 0.48}, {"Mn": 3.36, "Ni": 0.34}], "their_moment_within_spheres_in_the_crystal_μB": [{"Mn": 3.39, "Ni": 0.4}, {"Mn": 3.39, "Ni": 0.4}]}, "ground_state": {"method": "r²SCAN", "program": "dft", "energy_above_hull_meV_per_atom": 0, "magnetic_order": "ferromagnetic", "kind_of_order_is_decided_in_this_method": false}, "notes_on_the_results": {"notes": ["Another cut of this face gives 1.38 J/m², as the mean of its two sides.", "The remaining notes are on the crystal's structure and ground state.", "The magnetic order is undecided, since the lowest states are too close to rank with confidence."]}, "run_times": {"this_property": ["The learned potential PET-OMat, first guess at the structure, which DFT may not use (24 atoms): 9 s on 4 vCPUs (AMD EPYC).", "The learned potential PET-OMat, screening and relaxations of candidate slabs, 3 runs (at most 96 atoms): from 49 s (1 face) to 2.1 min (6 faces) on 16 vCPUs, summing to 4.7 min.", "r²SCAN relaxation in a fixed cell, 5 runs (spin-polarised, cell with vacuum): from 53 s (48 atoms, 25 k-points, 4 steps) to 9.8 min (72 atoms, 20 k-points, 5 steps) on 16 vCPUs, summing to 17 min.", "r²SCAN relaxation in a fixed cell (96 atoms, 15 k-points, spin-polarised, cell with vacuum, 4 steps): 11 s on one H100 GPU.", "r²SCAN single point, 3 runs (spin-polarised): from 3.4 min (48 atoms, 49 k-points, cell with vacuum) to 12 min (24 atoms, 560 k-points) on 4 vCPUs, summing to 27 min.", "r²SCAN single point, 8 runs (spin-polarised): from 80 s (48 atoms, 49 k-points, cell with vacuum) to 11 min (72 atoms, 35 k-points, cell with vacuum) on 16 vCPUs, summing to 34 min.", "Together these used 16 vCPU-hours and 11 s of an H100.", "These runs were for 6 cuts of its faces together."]}}